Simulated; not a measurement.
{"formula": "La2Cu2O2TeS", "space_group": "P4mm", "property": "point defect", "of": {"defect": "O vacancy"}, "method": {"name": "r²SCAN supercell at one k-point, searched from several starting structures in PBEsol, corrected for its size, and set against HSE06's band edges", "program": "VASP 6.6.1, with our DFT code for the band edges and the permittivity, and pydefect 0.10.1 for the correction", "known_error": "Seven anion vacancies' levels were 0.6 eV from measured ones on average; formation energies were 0.5 eV off for Schottky and Frenkel pairs, nearly all in halides, and a like calculation of neutral oxygen vacancies was 0.8 eV off."}, "notes": ["Charges from +2 to 0 were calculated, in a supercell of 64 atoms whose images lie 11.5 Å apart. There, at one mean-value k-point, away from Γ, VASP relaxed five defect structures with PBEsol, and then, with r²SCAN, the best at each charge that the defect held. A relaxation stops, often at its first step in the second functional, once it is predicted to gain under 4 meV more in the first or 8 meV in the second, and that gain is counted. One that runs out of steps may have up to 50 meV left. The size correction (after Kumagai and Oba) uses a static permittivity of 17 to 23 by axis.", "O₂ is taken as no richer than at 1000 K and 1 bar, and all else is at 0 K.", "The remaining notes are on the crystal's structure and ground state.", "r²SCAN puts Cu's and Ag's filled d levels too high, so such a compound's gap is typically 0.6 to 1.1 eV too narrow, and can close.", "With spin–orbit coupling a gap in r²SCAN is usually too narrow, so it needn't be nearer the real one than the gap without."], "caution": "Some of these results are doubtful; see the notes after them.", "values": {"host_band_gap_eV": 2.3, "stable_charges": [2, 1, 0], "further_charges_may_be_stable": true, "transition_levels": [{"charges": "+2/+1", "above_valence_band_eV": 0.66, "below_conduction_band_eV": 1.64}, {"charges": "+1/0", "above_valence_band_eV": 1.6, "below_conduction_band_eV": 0.7}], "formation_energy_with_fermi_level_at_valence_band_top_eV": {"+2": 1.01, "+1": 1.68, "0": 3.28}, "formation_energy_with_fermi_level_in_mid_gap_eV": 2.83, "growth_for_these_energies": {"favours_the_defect": "most", "chemical_potentials_from_elements_at_0_K_eV": {"O": -3.28}, "in_equilibrium_with": ["the phases into which the crystal would decompose, in its place", "elemental Cu", "solid Cu₇Te₄ from OQMD", "solid La₂O₂S from the Materials Project", "solid La₂O₂Te from the Materials Project", "solid La₃CuO₂S₃ from the Materials Project"]}, "opposite_growth": {"chemical_potentials_from_elements_at_0_K_eV": {"O": -2.33}, "in_equilibrium_with": ["the phases into which the crystal would decompose, in its place", "solid La₂O₂S from the Materials Project", "solid La₂O₂(SO₄) from the Materials Project"], "adds_to_formation_energy_eV": 0.94}, "unpaired_electrons": {"+2": 0, "+1": 1, "0": 0}, "capture_of_a_carrier": {"charge_before": 0, "captures": "hole", "zero_phonon_line_eV": 1.6, "relaxation_energy_eV": 0.25, "mean_phonon_energy_meV": 39, "huang_rhys_factor": 6.5, "classical_barrier_to_nonradiative_capture_eV": 1.78, "emission_peak_if_radiative_eV": 1.35, "emission_width_at_300_K_eV": 0.29}}, "structure": {"cell": {"a": 4.075, "c": 9.011}, "sites": [["La", "1a", 0, 0, 0], ["La", "1b", 0.5, 0.5, 0.2725], ["Cu", "2c", 0.5, 0, 0.6798], ["O", "2c", 0.5, 0, 0.1371], ["Te", "1a", 0, 0, 0.488], ["S", "1b", 0.5, 0.5, 0.8194]], "relaxed_in": "r²SCAN", "starting_structure": "a calculated one from the Open Quantum Materials Database"}, "ground_state": {"method": "r²SCAN", "program": "our DFT code", "energy_above_hull_meV_per_atom": 25, "magnetic_order": "none"}, "notes_on_the_results": {"notes": ["Aligned by the mean electrostatic potential, HSE06's valence-band top lies 0.49 eV below r²SCAN's, and its conduction-band bottom 0.20 eV above r²SCAN's, whose gap is 1.62 eV with the supercell's settings. These values leave out spin–orbit coupling, which narrows the ground state's gap by 0.13 eV. Unless it is said below, a deep level stays put while those edges move, so its depth changes by that edge's shift.", "At a charge of +2, its 4 nearest La (at first 2.38 Å away) move about 0.25 Å outwards, and its 4 nearest O (at first 2.88 Å away) move about 0.15 Å inwards. At a charge of +1, with one unpaired electron and 82% of the atoms' spin on four La, its 4 nearest La (at first 2.38 Å away) move about 0.15 Å outwards, and its 4 nearest O (at first 2.88 Å away) move about 0.1 Å inwards. At a charge of 0, its 4 nearest La (at first 2.38 Å away) move about 0.1 Å outwards, and its 4 nearest O (at first 2.88 Å away) move about 0.05 Å inwards.", "These energies put the crystal 25 meV per atom above its competing phases of other formulas, which is within the functional's error, so it is taken as level with them, which narrows the chemical potentials' range or fixes them.", "At a charge of 0 the defect can capture a hole from the valence-band top, which frees 1.60 eV. The atoms then move, by 1.9 amu^½ Å in mass-weighted distance, and give 0.25 eV to phonons, so the emission peaks at 1.35 eV. Of that relaxation, 0.15 eV is the correction for the cell's size, mostly for the ions' polarisation beyond it. The motion and its forces are only those within the cell. By the forces that set off that motion, the phonons' mean energy is 39 meV, and so the Huang–Rhys factor is 6.5. That makes the band 0.24 eV wide at half its height in the cold, and 0.29 eV at 300 K. The two states' parabolas cross 1.8 eV up, which is the classical barrier to capture without light. Any error in HSE06's gap passes into these energies. Stiff modes rule the phonons' mean energy, so the Huang–Rhys factor is a lower bound. In our tests in GaN, this method's emission peaks were 0.15 to 0.9 eV too low.", "Much of the conduction-band bottom lies on La, whose 4f levels r²SCAN misplaces, so the defect's levels are less sure than usual. No run was made at a negative charge, since the search stops where PBEsol shows no level of the defect's own for more electrons, so such a state isn't ruled out."]}, "run_times": {"this_property": ["Our DFT code, r²SCAN single point (8 atoms, 64 k-points): 10 s on 4 vCPUs (AMD EPYC).", "Our DFT code, HSE06 single point with band energies (8 atoms, 64 k-points, bands at 1 k-point): 45 s on 16 vCPUs (AMD EPYC).", "Our DFT code, r²SCAN single point with band energies (8 atoms, 128 k-points, bands at 4 k-points): 12 s on 4 vCPUs (AMD EPYC).", "Our DFT code, r²SCAN DFPT Γ-point phonons, permittivity and Born charges with their ground state (8 atoms, 100 k-points, 324-point k-mesh for the density and further k-points of its own for the field's response): 37 s on 16 vCPUs (AMD EPYC).", "pydefect, finite-size charge corrections, 7 runs: 2 to 3 s each on 4 vCPUs (AMD EPYC), summing to 17 s.", "Its runs, timed or not, include those on the perfect crystal, and any on an element, but not those behind its hull of competing phases."]}}